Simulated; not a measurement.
{"formula": "YScW2N6", "space_group": "C2/c", "property": "Seebeck coefficient against doping and temperature", "of": {"carriers": "holes"}, "method": {"name": "Boltzmann equation at a constant relaxation time, on r²SCAN's bands with spin–orbit coupling", "program": "The DFT code and BoltzTraP2 26.3.1", "known_error": "In our only tests with gaps over 1 eV in r²SCAN, on three oxides and TiCoSb, whose gaps reach 2.2 eV, it fell short of all 14 measured coefficients, typically by a third."}, "notes": ["BoltzTraP2 interpolated the bands from 282 k-points that symmetry leaves distinct, and misses further points near the edges by about 1 meV.", "Each mass is that of one parabolic band with as many holes and the same conductivity or Seebeck coefficient.", "The values without an axis are for grains of all orientations side by side. In so low a symmetry the axes are the conductivity's principal ones, which are found anew at each doping and temperature.", "While one sign of carrier conducts, the coefficient depends on how the relaxation time changes with energy, and not on its length. The second set of values has scattering in proportion to the density of states, which in doped crystals missed measurements by more, nearly always falling short, and sometimes had the wrong sign.", "The highest power factor is sought among the dopings of 10¹⁷ to 10²¹ per cm³ that give the coefficient the carriers' own sign, and leave the Fermi level within 0.5 eV of the gap.", "Doping only moves the Fermi level in the static crystal's bands, which is crude at 10²¹ per cm³. Phonon drag and polarons are left out, and whether the crystal can be so doped or so heated isn't calculated.", "The remaining notes are on the crystal's structure and ground state.", "The gap in r²SCAN is typically 20 to 30% too narrow, by our tests."], "values": {"net_doping_per_cm3": [1e+18, 1e+19, 1e+20, 1e+21], "seebeck_coefficient_microvolt_per_K": {"300 K": [557, 360, 177, 59], "600 K": [662, 464, 272, 114], "900 K": [726, 528, 332, 155]}, "seebeck_coefficient_with_scattering_by_density_of_states_microvolt_per_K": {"300 K": [491, 295, 117, 1], "600 K": [586, 389, 196, 34], "900 K": [647, 449, 253, 74]}, "seebeck_coefficient_by_axis_microvolt_per_K": {"best conducting": {"300 K": [563, 366, 183, 55], "600 K": [664, 466, 272, 107], "900 K": [722, 524, 328, 147]}, "second": {"300 K": [557, 361, 178, 69], "600 K": [672, 474, 283, 133], "900 K": [742, 544, 349, 173]}, "third": {"300 K": [539, 342, 156, 53], "600 K": [637, 440, 247, 96], "900 K": [707, 509, 314, 143]}}, "conductivity_over_relaxation_time_1e18_per_ohm_m_s": {"300 K": [0.026, 0.26, 2.5, 17], "600 K": [0.02, 0.2, 1.9, 14], "900 K": [0.015, 0.15, 1.4, 11]}, "conductivity_over_relaxation_time_by_axis_1e18_per_ohm_m_s": {"best conducting": {"300 K": [0.041, 0.4, 3.9, 29], "600 K": [0.032, 0.32, 3.1, 23], "900 K": [0.024, 0.24, 2.3, 18]}, "second": {"300 K": [0.022, 0.22, 2.1, 15], "600 K": [0.018, 0.17, 1.7, 14], "900 K": [0.014, 0.14, 1.3, 12]}, "third": {"300 K": [0.016, 0.15, 1.4, 7.0], "600 K": [0.01, 0.099, 0.93, 5.8], "900 K": [0.0066, 0.066, 0.63, 4.6]}}, "fermi_level_below_the_valence_band_top_eV": {"300 K": [-0.1, -0.04, 0.03, 0.17], "600 K": [-0.27, -0.15, -0.03, 0.14], "900 K": [-0.48, -0.3, -0.11, 0.09]}, "conductivity_mass_in_electron_masses": {"300 K": [1.1, 1.1, 1.1, 1.7], "600 K": [1.4, 1.4, 1.5, 2.0], "900 K": [1.9, 1.9, 2.0, 2.5]}, "seebeck_mass_in_electron_masses": {"300 K": [1.6, 1.6, 1.7, 2.0], "600 K": [1.8, 1.8, 1.9, 2.1], "900 K": [2.0, 2.0, 2.0, 2.1]}, "highest_power_factor_over_relaxation_time_1e10_W_per_m_K2_s": {"300 K": 8.0, "600 K": 20, "900 K": 28}, "doping_at_that_power_factor_per_cm3": {"300 K": 2e+20, "600 K": 5e+20, "900 K": 8e+20}, "seebeck_coefficient_at_that_power_factor_microvolt_per_K": {"300 K": 138, "600 K": 151, "900 K": 171}, "gap_of_these_bands_eV": 2.26}, "structure": {"cell": {"a": 11.277, "b": 9.448, "c": 6.204, "beta": 114.81}, "sites": [["Y", "4e", 0, 0.0959, 0.25], ["Sc", "4e", 0, 0.7289, 0.25], ["W", "8f", 0.2064, 0.4146, 0.187], ["N", "8f", 0.1131, 0.1084, 0.6708], ["N", "8f", 0.1223, 0.2504, 0.1483], ["N", "8f", 0.145, 0.462, 0.8657]], "relaxed_in": "r²SCAN", "starting_structure": "a calculated one from the Alexandria database"}, "ground_state": {"method": "r²SCAN", "program": "dft", "energy_above_hull_meV_per_atom": 35, "magnetic_order": "none"}, "notes_on_the_results": {"notes": ["The bands have a gap of 2.26 eV, against a gap of 2.28 eV without spin–orbit coupling.", "Within 0.3 eV of their top, the valence bands have maxima at a point near k = (0, 0.37, 0) (2 valleys) and at Γ (one valley, 0.25 eV lower). Here k is in the reciprocal axes of the conventional cell. Valleys with a barrier of under 15 meV between them count as one."]}, "run_times": {"this_property": ["r²SCAN+SOC single point with band energies, 3 runs (20 atoms, 32 k-points): from 17 s (bands at 40 k-points) to 57 s (bands at 177 k-points) on 16 vCPUs, summing to 2.2 min.", "BoltzTraP2, band interpolation and Boltzmann transport (20 atoms, 15 bands, 282 irreducible k-points): 6 s on 4 vCPUs (Intel Xeon).", "BoltzTraP2, band interpolation and search for valleys (20 atoms, 15 bands, 282 irreducible k-points): 2 s on 4 vCPUs (Intel Xeon).", "Together these used 35 vCPU-minutes."]}}